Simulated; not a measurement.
{"formula": "Y2Ni7", "space_group": "R-3m", "property": "relaxed structure and formation energy", "method": {"name": "r²SCAN", "program": "dft", "known_error": "On magnetic metals in our tests, it missed measured formation enthalpies by 0.08 eV per atom and volumes by 2% on average. Its competing phases and elements may have used one too. Put on one zero, their energies agreed within 0.13 meV per atom in nine of ten, but about one magnetic run in fifty ended in another state."}, "notes": ["A learned potential took the relaxation's first steps, and DFT finished it. No distortion of lower symmetry was looked for, except any that an order of spins or orbitals brings, so the crystal may be unstable against one.", "The hull is built from a list of measured and predicted phases of these elements, in the same method. Most of those were relaxed by a learned potential and then loosely by DFT, which in a few left the potential's cell as it was.", "In our tests the cohesive energies of 22 transition metals missed by 0.4 eV per atom on average, and a compound carries its elements' errors in proportion.", "The states at the Fermi level are averaged over about 0.1 eV.", "A label such as Y1 counts that element's sites, in the structure's order.", "The formation energy is relative to hcp Y (ferromagnetic in r²SCAN, unlike the real metal; the moments lower that metal by about 40 meV per Y atom) and ferromagnetic fcc Ni."], "caution": "Some of these results are doubtful; see the notes after them.", "structure": {"cell": {"a": 4.898, "c": 35.906}, "sites": [["Y", "6c", 0, 0, 0.3531], ["Y", "6c", 0, 0, 0.4495], ["Ni", "3a", 0, 0, 0], ["Ni", "6c", 0, 0, 0.1119], ["Ni", "6c", 0, 0, 0.2217], ["Ni", "9d", 0.5, 0, 0.5], ["Ni", "18h", 0.1664, 0.8336, 0.7241]], "relaxed_in": "r²SCAN", "before_relaxation": {"source": "a calculated one from the Materials Project", "space_group": "R-3m", "cell": {"a": 4.938, "c": 36.107}, "sites": [["Y", "6c", 0, 0, 0.3528], ["Y", "6c", 0, 0, 0.4496], ["Ni", "3a", 0, 0, 0], ["Ni", "6c", 0, 0, 0.1117], ["Ni", "6c", 0, 0, 0.2218], ["Ni", "9d", 0.5, 0, 0.5], ["Ni", "18h", 0.1663, 0.8337, 0.7237]]}}, "values": {"formation_energy_eV_per_atom": -0.335, "energy_above_hull_meV_per_atom": 0, "cohesive_energy_eV_per_atom": 4.87, "band_gap_eV": 0.0, "states_at_fermi_level_per_eV_per_atom": 0.76, "unenhanced_sommerfeld_coefficient_mJ_per_K2_per_mol_of_atoms": 1.8, "density_g_per_cm3": 7.86, "volume_Å3_per_atom": 13.81, "magnetic_order": "ferromagnetic", "kind_of_order_is_decided_in_this_method": false, "net_moment_μB_per_formula_unit": 1.72, "dimensions_of_bonding": 3, "is_polar": false, "nearest_neighbours_Å": {"Ni–Ni": 2.4, "Y–Ni": 2.8}, "neighbours": {"Y1": "12 Ni (6 at 2.80, 3 at 2.92 and 3 at 3.11 Å) and 4 Y (3 at 3.16 and 1 at 3.46 Å)", "Y2": "18 Ni (6 at 2.83, 6 at 3.05 and 6 at 3.23 Å) and 2 Y at 3.46 and 3.62 Å", "Ni1": "6 Ni at 2.50 Å and 6 Y at 2.92 Å [icosahedron]", "Ni2 and Ni3": "9 Ni (6 at 2.40 to 2.43 and 3 at 2.83 Å) and 3 Y at 2.83 Å", "Ni4": "8 Ni (2 at 2.42, 2 at 2.43 and 4 at 2.45 Å) and 4 Y at 3.05 Å [icosahedron]", "Ni5": "7 Ni at 2.40 to 2.50 Å and 5 Y (2 at 2.80, 1 at 3.11 and 2 at 3.23 Å) [icosahedron]"}, "lowest_mixture_of_other_formulas": [{"formula": "Y5Ni19", "space_group": "R-3m", "share_of_atoms": 0.667, "formation_energy_eV_per_atom": -0.325, "structure_is_by_analogy": true}, {"formula": "YNi3", "space_group": "R-3m", "share_of_atoms": 0.333, "formation_energy_eV_per_atom": -0.349, "structure_is_from": "the Materials Project"}], "energy_above_that_mixture_meV_per_atom": -2}, "measured": ["The measured magnetic order is ferromagnetic, at 4 K, by magnetometry, on a polycrystal (Bhattacharyya et al., arXiv:1111.6343, 2011).", "The measured net moment is 0.56 μB per formula unit (quoted by Burzo and Creangă, University Politehnica of Bucharest Scientific Bulletin, Series A, 2007).", "The measured Curie temperature is about 53 K, by magnetometry, on a polycrystal (Bhattacharyya et al., arXiv:1111.6343, 2011).", "The measured Sommerfeld coefficient is 52.3 mJ/K² per mole of formula units, at low temperatures, by calorimetry, on a polycrystal (Bhattacharyya et al., arXiv:1111.6343, 2011).", "A real order can be non-collinear, or repeat over a longer distance than any of the few arrangements that are calculated.", "A measured moment includes the orbital part, which a calculation without spin–orbit coupling leaves out.", "Measured: Sommerfeld coefficient 5.81 mJ/(K² mol of atoms) (at low temperatures, by calorimetry, on a polycrystal).", "Measured: net moment 0.0622 μB/atom.", "Measured: saturation moment per atom 0.06244 μB (3-layer polytype, polycrystal, 5 K, magnetisation to 9 T)."], "notes_on_the_results": {"notes": ["Another structure of this formula, one from the Materials Project in space group P6_3/mmc, is level with the crystal, and has nearly the same volume.", "The relaxed crystal is itself among the listed phases, one from the Materials Project, and the Materials Project or the COD lists a sample in its space group.", "The magnetic order is undecided, since the lowest states are too close to rank with confidence. DFT often gives a metal weak moments that the real one lacks, so this one's may not be real."]}, "run_times": {"relaxation_and_ground_state": ["r²SCAN single point, 6 runs: from 12 s (18 atoms, 242 k-points, light settings) to 6.0 min (36 atoms, 200 k-points, spin-polarised) on 4 vCPUs, summing to 17 min.", "r²SCAN single point, 6 runs (18 atoms): from 8 s (242 k-points, spin-polarised, light settings) to 24 s (432 k-points, spin-polarised) on 16 vCPUs (AMD EPYC), summing to 87 s.", "r²SCAN relaxation (18 atoms, 200 k-points, spin-polarised, 5 steps): 29 s on 16 vCPUs (AMD EPYC).", "r²SCAN single point, 8 runs (18 atoms, 242 k-points, spin-polarised, light settings): 37 s to 4.0 min each on 16 vCPUs (AMD EPYC), summing to 14 min.", "r²SCAN single point with band energies (18 atoms, 400 k-points, bands at 104 k-points, spin-polarised): 4.7 min on 4 vCPUs (Intel Xeon).", "Together these used 5.8 vCPU-hours."]}}